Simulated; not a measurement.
{"formula": "InAtBr2", "space_group": "C2/m", "property": "effective masses", "method": {"name": "r²SCAN+rVV10 without spin–orbit coupling or phonons, as the bare bands' conductivity masses, averaged over each edge's carriers at 300 K", "program": "The DFT code and BoltzTraP2 26.3.1", "known_error": "Without spin–orbit coupling, masses in compounds of Tl, Pb, Bi, Po or At can be far off, and in our tests on two lead chalcogenides were about four times the measured ones or more."}, "notes": ["The layers lie in the ab plane.", "A carrier's mass is the harmonic mean over directions.", "The distance to the next band is the least at one k-point, among the states within 0.1 eV of the edge.", "Spin–orbit coupling on its heavy atoms can change the masses markedly.", "Coordinates of k are in the reciprocal axes of the conventional cell.", "The remaining notes are on the crystal's structure and ground state.", "Nearly all the compounds of At from which the hull is built are copies of like elements' compounds, so a missing competing phase is likelier than usual.", "Spin–orbit coupling, left out unless a result names it, is strong in At. In our r²SCAN tests it raised four astatides' formation energies by 0.2 eV per At atom, lowered KAtF₄'s by as much, and narrowed the astatides' gaps by up to 0.9 eV.", "The gap of a halide in r²SCAN+rVV10 is typically 25 to 35% too narrow, by our tests.", "With spin–orbit coupling a gap in r²SCAN+rVV10 is usually too narrow, so it needn't be nearer the real one than the gap without."], "structure": {"cell": {"a": 6.785, "b": 12.531, "c": 6.784, "beta": 104.19}, "sites": [["In", "4g", 0, 0.1668, 0], ["At", "4i", 0.2297, 0, 0.2735], ["Br", "8j", 0.2283, 0.3193, 0.2346]], "relaxed_in": "r²SCAN+rVV10", "starting_structure": "a guess, made by putting other elements into another crystal's structure, with its cell estimated from like compounds, by learned potentials and a fit to DFT's volumes"}, "values": {"electron_mass_mₑ": 0.33, "electron_masses_by_direction_mₑ": {"at 3° from [101]": 0.22, "at 3° from [10−1]": 0.4, "along b": 0.46}, "electron_mass_within_layers_mₑ": 0.37, "electron_density_of_states_mass_mₑ": 0.33, "effective_density_of_conduction_states_at_300_K_per_cm3": 4.7e+18, "conduction_bottom_at": "Γ", "distance_to_the_next_conduction_band_eV": 0.4, "hole_mass_mₑ": 0.83, "hole_masses_by_direction_mₑ": {"along [101]": 0.34, "along b": 1.9, "at 2° from [10−1]": 5.2}, "hole_mass_within_layers_mₑ": 1.1, "hole_density_of_states_mass_mₑ": 1.5, "effective_density_of_valence_states_at_300_K_per_cm3": 4.6e+19, "valence_top_at": "zone-boundary point k = (0, 1, 0)", "distance_to_the_next_valence_band_eV": 0.07}, "ground_state": {"method": "r²SCAN+rVV10", "program": "dft", "energy_above_hull_meV_per_atom": 3, "magnetic_order": "none"}, "run_times": {"this_property": ["r²SCAN+rVV10 single point with band energies, 6 runs (8 atoms, 36 k-points): from 12 s (bands at 64 k-points) to 38 s (bands at 258 k-points) on 16 vCPUs, summing to 2.4 min.", "BoltzTraP2, band interpolation and Boltzmann transport (8 atoms, 5 bands, 680 irreducible k-points): 33 s on 4 vCPUs (AMD EPYC).", "Together these used 40 vCPU-minutes."]}}